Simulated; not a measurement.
{"formula": "TiFe6Ge6", "space_group": "P6/mmm", "property": "altermagnetism and spin splitting", "method": {"name": "r²SCAN", "program": "dft", "known_error": "Its classing of a given order agreed with a second analysis for all 137 antiferromagnets in our tests, so it is as sure as the calculated order and structure."}, "notes": ["The remaining notes are on the crystal's structure and ground state.", "r²SCAN puts the magnetic metals Cr, Fe and Co too low in energy beside many of their compounds, so one that has been made can seem unstable, most of all where that element is among its competing phases.", "r²SCAN can give a metal moments that are too large, or that the real one lacks, and can choose the wrong order."], "structure": {"cell": {"a": 5.024, "c": 8.077}, "sites": [["Ti", "1a", 0, 0, 0], ["Fe", "6i", 0.5, 0, 0.2494], ["Ge", "2c", "1/3", "2/3", 0], ["Ge", "2d", "1/3", "2/3", 0.5], ["Ge", "2e", 0, 0, 0.3308]], "relaxed_in": "r²SCAN", "starting_structure": "a calculated one from the Materials Project"}, "values": {"is_altermagnet": false, "largest_spin_moment_within_a_sphere_μB": 2.51, "best_other_order_less_best_altermagnet_meV_per_magnetic_atom": -306}, "measured": ["Measured: ordered moment 1.68 μB (for Fe, 2 K, powder neutron diffraction)."], "ground_state": {"method": "r²SCAN", "program": "dft", "energy_above_hull_meV_per_atom": 7, "magnetic_order": "antiferromagnetic"}, "notes_on_the_results": {"notes": ["In the calculated order, spins are parallel out to 2.51 Å, and opposed in all of the Fe–Fe pairs at 4.03 Å and in all at 4.05 Å. The real crystal's pattern can be another.", "It isn't an altermagnet, since an inversion takes one spin's atoms to the other's, which makes the two spins' bands the same at every k-point. Of the orders that were searched, the best altermagnet lies 306 meV per Fe higher. That compares the best order of each sort on the structure and k-points of the search's rougher runs, and so leaves out what each gains by relaxing."]}}